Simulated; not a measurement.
{"formula": "TlCr4VS8", "space_group": "Cm", "property": "magnetic ordering temperature, exchange couplings and magnons", "method": {"name": "r²SCAN fit to collinear orders' energies, with a classical Monte Carlo", "program": "The DFT code and UppASD 6.0.2", "known_error": "On insulators in our tests, it came within a quarter of the measured ordering temperature for 8 of 17, and was mostly too high."}, "notes": ["The couplings are from the energies of collinear orders, with the relaxed crystal held. 72 runs were made, in cells of up to 28 atoms. The k-meshes have 48 to 96 points.", "The magnons are from linear spin-wave theory without anisotropy.", "The Curie–Weiss temperature is much rougher than an ordering temperature, and can have the wrong sign where couplings compete.", "A coupling's neighbours are the number of such pairs that an atom of its first site has, on average.", "For Cr, Mn, Fe and Ni, r²SCAN's couplings are about 1.2 to 2.2 times too strong (judging by Alaei et al., arXiv:2504.15764). Classical spins order too low, which partly hides that in the temperature.", "An element's sites are numbered as they come in the structure.", "The values leave out spin–orbit coupling.", "The remaining notes are on the crystal's structure and ground state.", "r²SCAN can choose the wrong magnetic order, or give one to a crystal that really has none."], "caution": "Some of these results are doubtful; see the notes after them.", "values": {"neel_temperature_K": 179, "mean_field_temperature_K": 339, "curie_weiss_temperature_K": 38, "model_keeps_the_order": true, "magnon_bandwidth_meV": 145, "fastest_magnon_speed_km_per_s": 8.8, "slowest_magnon_speed_km_per_s": 3.8, "mean_spins_with_what_they_induce_μB": {"Cr1": 3.0, "Cr2": 3.0, "Cr3": 3.0, "Cr4": 3.0, "V": 2.0}, "chief_couplings": [{"pair": "Cr1–Cr2", "distance_Å": 2.95, "neighbours": 1, "spins": "opposed", "J_meV": -25.1}, {"pair": "Cr4–V", "distance_Å": 3.03, "neighbours": 1, "spins": "parallel", "J_meV": 9.7}, {"pair": "Cr4–V", "distance_Å": 4.61, "neighbours": 2, "spins": "parallel", "J_meV": 2.2}, {"pair": "Cr3–V", "distance_Å": 3.26, "neighbours": 2, "spins": "opposed", "J_meV": -29.1}, {"pair": "Cr2–Cr4", "distance_Å": 3.41, "neighbours": 2, "spins": "parallel", "J_meV": 10.9}, {"pair": "Cr1–Cr3", "distance_Å": 3.43, "neighbours": 2, "spins": "parallel", "J_meV": 8.3}, {"pair": "Cr1–Cr3", "distance_Å": 6.01, "neighbours": 1, "spins": "opposed", "J_meV": 2.4}, {"pair": "Cr1–Cr3", "distance_Å": 6.94, "neighbours": 2, "spins": "opposed", "J_meV": -2.2}, {"pair": "Cr1–Cr1", "distance_Å": 3.47, "neighbours": 2, "spins": "parallel", "J_meV": 9.2}, {"pair": "Cr2–Cr2", "distance_Å": 3.47, "neighbours": 2, "spins": "parallel", "J_meV": 8.6}, {"pair": "Cr4–Cr4", "distance_Å": 3.47, "neighbours": 2, "spins": "parallel", "J_meV": 9.3}, {"pair": "V–V", "distance_Å": 3.47, "neighbours": 2, "spins": "parallel", "J_meV": 16.9}, {"pair": "Cr1–V", "distance_Å": 3.72, "neighbours": 2, "spins": "parallel", "J_meV": 3.0}, {"pair": "Cr1–V", "distance_Å": 5.72, "neighbours": 1, "spins": "opposed", "J_meV": 2.9}, {"pair": "Cr1–V", "distance_Å": 6.69, "neighbours": 2, "spins": "opposed", "J_meV": -2.1}, {"pair": "Cr3–Cr4", "distance_Å": 4.36, "neighbours": 2, "spins": "opposed", "J_meV": -3.5}, {"pair": "Cr1–Cr4", "distance_Å": 4.43, "neighbours": 2, "spins": "parallel", "J_meV": 2.4}, {"pair": "Cr2–V", "distance_Å": 4.48, "neighbours": 2, "spins": "opposed", "J_meV": 2.4}, {"pair": "Cr2–V", "distance_Å": 6.17, "neighbours": 2, "spins": "parallel", "J_meV": 1.1}, {"pair": "Cr2–Cr3", "distance_Å": 6.63, "neighbours": 1, "spins": "parallel", "J_meV": -3.6}, {"pair": "Cr2–Cr3", "distance_Å": 7.48, "neighbours": 2, "spins": "parallel", "J_meV": 1.7}]}, "structure": {"cell": {"a": 17.938, "b": 3.469, "c": 8.654, "beta": 105.01}, "sites": [["Tl", "2a", 0, 0, 0], ["Cr", "2a", 0.1514, 0, 0.4698], ["Cr", "2a", 0.1953, 0, 0.8223], ["Cr", "2a", 0.4889, 0, 0.4894], ["Cr", "2a", 0.7866, 0, 0.1574], ["V", "2a", 0.8394, 0, 0.5196], ["S", "2a", 0.0662, 0, 0.6383], ["S", "2a", 0.2548, 0, 0.3361], ["S", "2a", 0.3189, 0, 0.0013], ["S", "2a", 0.4101, 0, 0.6756], ["S", "2a", 0.5775, 0, 0.3213], ["S", "2a", 0.6619, 0, 0.9772], ["S", "2a", 0.7309, 0, 0.6461], ["S", "2a", 0.9166, 0, 0.3308]], "relaxed_in": "r²SCAN", "starting_structure": "a calculated one from the Materials Project"}, "ground_state": {"method": "r²SCAN", "program": "dft", "energy_above_hull_meV_per_atom": 3, "magnetic_order": "antiferromagnetic"}, "notes_on_the_results": {"notes": ["They are fitted to E = −Σ J e·e over pairs of unit vectors, so a positive J favours parallel spins. There are 39 couplings, out to 7.5 Å, which take in those of longer bonds. Of the couplings, 18 are too small to tell from none, and taken as none. The fit has no separate term for 13 bonds within that reach, the shortest at 5.89 Å, so their couplings are either missing or taken in by others. The model lacks a coupling between spins two steps apart along a row of neighbours, at 6.9 Å, which no order in a merely doubled cell can show. The fit misses the energies by 1.2 meV per spin, where those energies span 56 meV per spin. With only 8 of the couplings it misses by 2.9, so the others may be standing in for something else, and the results are rough.", "All of one atom's couplings add up to: Cr1 +74.4, Cr2 +61.2, Cr3 +83.8, Cr4 +66.4, V +111 meV. In such a sum each counts as positive where it favours this order. In the model, parallel spins lie 36 meV per spin above this order, with the structure held.", "In the model this order is stable against every small turn, so no spiral, canting or other order lies lower. But the coupling that the model lacks, two steps along a row, can turn such an order into a spiral, and usually lowers the ordering temperature. So a spiral isn't ruled out for the crystal.", "In one direction its order has next to no stiffness, since its layers or chains are hardly coupled or since couplings cancel, and a lone layer or chain of such spins never quite orders. So the Monte Carlo's figure is only an estimate: the temperature at which the order spreads across the finite sample that was simulated, or across one of its layers. Whether and where the real crystal orders would depend on its anisotropy and on quantum fluctuations, which are left out.", "With the same couplings, quantum spins that all had one S would have mean-field and Curie–Weiss temperatures (S + 1)/S times as large as these classical ones. But the model's moments differ in size, and if the real spins do too, no such factor holds.", "The remaining notes are on the crystal's structure and ground state.", "Without a U, the gap in r²SCAN of a compound with moments on an open d shell can be several times too narrow."]}, "run_times": {"this_property": ["r²SCAN single point, 72 runs (spin-polarised): from 12 s (14 atoms, 96 k-points) to 3.5 min (28 atoms, 48 k-points) on 16 vCPUs, summing to 57 min.", "UppASD, classical Heisenberg Monte Carlo temperature scan with the model's ground state and spin waves (10 spins and 66 couplings per cell, supercells of some thousands of spins): 25 s on 16 vCPUs (Intel Xeon).", "Together these used 15 vCPU-hours."]}}